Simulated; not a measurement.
{"formula": "Ca3Co4O9", "space_group": "P1", "property": "Bader charges", "method": {"name": "r²SCAN+U (U = 2.3 eV on Co), with Bader's analysis of the density", "program": "our DFT code", "known_error": "In our tests on over 100 crystals, our DFT code's and VASP's mean charges of an element differed by 0.01 e in the median, and by about 0.3 e at most, in perchlorates, where our DFT code's match a calculation with all the electrons."}, "notes": ["Sites are numbered by element in the order of the structure's list, and are given only where an element's atoms differ by 0.05 e or more.", "A Bader charge is not an oxidation state: in a salt it's usually smaller, and in an alloy it also counts how the atoms share the space.", "Our own script averages the atoms' charges, and gives any maximum of the density on a bond between two like atoms of a non-metal or metalloid to those atoms.", "The remaining notes are on the crystal's structure and ground state.", "In our tests on oxides, the gap in r²SCAN with a U missed measured ones by 0.5 eV on average, and was about as often too wide as too narrow.", "r²SCAN+U can choose the wrong magnetic order, or give one to a crystal that really has none.", "With a U, an order of the d orbitals can distort a crystal far more than it really does."], "caution": "The crystal's structure or ground state is in some doubt; see the notes after the results.", "values": {"mean_charges_e": {"Ca": 1.62, "Co": 1.58, "O": -1.24}, "charges_of_unlike_sites_e": {"Ca1": 1.6, "Ca2": 1.6, "Ca3": 1.6, "Ca4": 1.65, "Ca5": 1.65, "Ca6": 1.64, "Ca7": 1.64, "Ca8": 1.6, "Ca9": 1.6, "Co1": 1.56, "Co2": 1.57, "Co3": 1.57, "Co4": 1.57, "Co5": 1.57, "Co6": 1.57, "Co7": 1.61, "Co8": 1.61, "Co9": 1.62, "Co10": 1.62, "Co11": 1.57, "Co12": 1.56, "O1": -1.24, "O2": -1.24, "O3": -1.23, "O4": -1.23, "O5": -1.23, "O6": -1.23, "O7": -1.23, "O8": -1.23, "O9": -1.23, "O10": -1.25, "O11": -1.23, "O12": -1.24, "O13": -1.25, "O14": -1.26, "O15": -1.3, "O16": -1.3, "O17": -1.19, "O18": -1.24, "O19": -1.2, "O20": -1.22, "O21": -1.22, "O22": -1.26, "O23": -1.24, "O24": -1.25, "O25": -1.24, "O26": -1.29, "O27": -1.29}, "mean_basin_volumes_Å3": {"Ca": 12.2, "Co": 9.7, "O": 15.0}}, "structure": {"cell": {"a": 5.292, "b": 10.953, "c": 11.038, "alpha": 81.24, "beta": 89.99, "gamma": 89.58}, "sites": [["Ca", "1a", 0, 0, 0], ["Ca", "1a", 0.0001, 0.578, 0.5774], ["Ca", "1a", 0.002, 0.8403, 0.3184], ["Ca", "1a", 0.0207, 0.1634, 0.4193], ["Ca", "1a", 0.0237, 0.6772, 0.8967], ["Ca", "1a", 0.0517, 0.3271, 0.0493], ["Ca", "1a", 0.0538, 0.5158, 0.2655], ["Ca", "1a", 0.9584, 0.9201, 0.6586], ["Ca", "1a", 0.9989, 0.2606, 0.7405], ["Co", "1a", 0.4696, 0.1152, 0.6447], ["Co", "1a", 0.471, 0.7243, 0.6724], ["Co", "1a", 0.4728, 0.9033, 0.8702], ["Co", "1a", 0.4729, 0.936, 0.4467], ["Co", "1a", 0.4896, 0.1905, 0.916], ["Co", "1a", 0.4911, 0.6496, 0.4001], ["Co", "1a", 0.5224, 0.066, 0.1894], ["Co", "1a", 0.5241, 0.7857, 0.1306], ["Co", "1a", 0.529, 0.4635, 0.797], ["Co", "1a", 0.5298, 0.3775, 0.5253], ["Co", "1a", 0.5744, 0.3163, 0.2671], ["Co", "1a", 0.5748, 0.5428, 0.0491], ["O", "1a", 0.2415, 0.311, 0.2713], ["O", "1a", 0.245, 0.5254, 0.0464], ["O", "1a", 0.2891, 0.9953, 0.3097], ["O", "1a", 0.2896, 0.8431, 0.0078], ["O", "1a", 0.2918, 0.0223, 0.5539], ["O", "1a", 0.2926, 0.8176, 0.7643], ["O", "1a", 0.2952, 0.2671, 0.5907], ["O", "1a", 0.2951, 0.5747, 0.7284], ["O", "1a", 0.313, 0.3308, 0.866], ["O", "1a", 0.3139, 0.1282, 0.0629], ["O", "1a", 0.3155, 0.5099, 0.4504], ["O", "1a", 0.3161, 0.7093, 0.2518], ["O", "1a", 0.3519, 0.0745, 0.8157], ["O", "1a", 0.3526, 0.7649, 0.5016], ["O", "1a", 0.7211, 0.421, 0.6607], ["O", "1a", 0.7217, 0.9216, 0.1589], ["O", "1a", 0.7408, 0.1628, 0.2525], ["O", "1a", 0.7517, 0.4217, 0.1582], ["O", "1a", 0.7531, 0.679, 0.0736], ["O", "1a", 0.7614, 0.3493, 0.4114], ["O", "1a", 0.7613, 0.4908, 0.9106], ["O", "1a", 0.8027, 0.125, 0.6356], ["O", "1a", 0.8033, 0.9387, 0.4602], ["O", "1a", 0.8042, 0.7147, 0.6832], ["O", "1a", 0.8039, 0.899, 0.859], ["O", "1a", 0.8237, 0.1895, 0.9318], ["O", "1a", 0.8256, 0.6511, 0.3857]], "relaxed_in": "r²SCAN+U (U = 2.3 eV on Co)", "starting_structure": "a calculated one from the Materials Project"}, "ground_state": {"method": "r²SCAN+U", "program": "our DFT code", "energy_above_hull_meV_per_atom": 117, "magnetic_order": "ferrimagnetic"}, "notes_on_the_results": {"notes": ["The remaining notes are on the crystal's structure and ground state.", "The crystal's relaxation began in space group Cmm2 with 48 atoms in the primitive cell, and didn't keep that symmetry.", "Its opposed Co moments are equal, as in an antiferromagnet, and it counts as ferrimagnetic only because no symmetry relates their sites.", "The electrons with a U may settle in several states, and the search for others didn't end, so a lower one may have been missed."]}, "run_times": {"this_property": ["Our DFT code, r²SCAN+U single point with Bader charges (48 atoms, 63 k-points, spin-polarised): 19 min on 16 vCPUs (Intel Xeon)."]}}